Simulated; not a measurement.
{"subject": "Segregation of F as an interstitial to the coincidence interface of C54 TiSi2(001) with two sheets of graphene", "series": ["Guests as interstitials at the coincidence interface of C54 TiSi2(001) with two sheets of graphene, in which the guest changes", "F as an interstitial at the interfaces of TiSi2 (C54), in which the other material or the faces that meet changes"], "method": "Plane-wave PAW r²SCAN+rVV10, at a cutoff of 570 eV, with no spin–orbit coupling, zero-point energy or entropy. The periodic cell has 111 sites and one guest for every 0.59 nm² of the interface, 8.2 Å from its images. Its size is fixed, and its second interface, whose atoms are held, is 16.0 Å away across the TiSi2. The learned potential PET-MAD proposed forms at the interface from 66 starts. r²SCAN+rVV10 relaxed 6 of those forms, mostly the likeliest to be lowest. The perfect crystal, in a cell of 96 sites, was searched likewise. The potential also started the guest on the host's sites, with that atom pushed into a hole or onto the face, and in further holes. Forms that DFT found lower from those are included. Throughout, the perfect crystal included, the guest is an added atom. It may prefer another sort of site, which isn't compared here. A guest beside a vacancy wasn't tried, and a large one may lie lower there. Nor was it tried on the sites of the C or inside that, where it may lie lower. Relaxations ran to 0.015 eV/Å, looser than the program's default, on 6 k-points with a Gaussian smearing of 0.25 eV. Each energy is a single point on 41 k-points, at a smearing of 0.15 eV, with a search for lower electronic states, extrapolated to no smearing. In those the program solves a few k-points and interpolates to the rest, which isn't its default, and the search's trials take a coarser mesh. The other cells' meshes are about as dense. The other methods are such single points on r²SCAN+rVV10's lowest structures, scaled to their own volume of TiSi2: rev-vdW-DF2 (510 eV, lengths × 1.0059) and RPBE+D4 (510 eV, lengths × 0.9936). Neighbours are an element's atoms up to 1.25 times as far as its nearest. A segregation energy is a form's energy less that of the guest's lowest form in the perfect crystal, so a negative one means that the interface binds it. Whether the guest would dissolve or precipitate isn't tested.", "known_errors": "In our tests on 6 cases at interfaces, twice the area moved the lowest segregation energy by 0.04 eV on average (8% of the mean size, and at most 0.11 eV), and the change in the work of separation by 0.07 eV on average (8% of the mean size, and at most 0.18 eV). Harder searches on other potentials found a form over 0.05 eV lower, in the bulk or at the interface, in none of 20 random cases, and on the faces in 4 of 20. None of those tests had a compound wire or SiO2. An added guest in a conducting compound has many forms. ", "lab_check": "Too few measurements could be compared to pass or fail our segregation energies at interfaces. Against the only one, a loosely measured enthalpy at Al's interface with Al₂O₃, r²SCAN bound the guest too weakly, by 57% of the measured size.", "clean_interface": {"method": "r²SCAN+rVV10", "surface_cells_of_wire_and_partner": [1, 4], "angle_between_their_shortest_lattice_vectors_deg": 0.1, "wire_strain_percent": 0, "partner_principal_strains_percent": [-2.8, -3.4], "wire_thickness_A": 16.0, "partner_thickness_A": 6.6, "wire_atoms_in_a_full_layer": 9, "wire_atoms_added_at_the_interface": 0, "wires_outer_layers": [{"atoms": 1, "spacing_from_the_partners_first_layer_A": 2.15}, {"atoms": 8, "spacing_from_the_partners_first_layer_A": 3.26}], "pairs_across_the_interface": {"Si-C": {"shortest_A": 3.19}, "Ti-C": {"shortest_A": 2.44, "within_2.83_A": {"pairs_per_nm2": 10.2, "mean_A": 2.48}}}, "parted_face": "The faces keep the interface's own arrangement or number of atoms, so they aren't both perfect.", "work_of_adhesion_against_a_perfect_face_J_m2": 0.44, "work_of_parting_one_layer_within_the_wire_J_m2": 3.76, "found_by": "learned potentials' searches over translations and the number of the wire's formula units, with the lowest forms relaxed in r²SCAN+rVV10. The orientation and termination were chosen, and the interface was kept sharp.", "antisites": "The clean interface already has Si on a site of the crystal's Ti (2.0 Å from the plane). Sites here are named by their atoms in the clean cell. So a guest or vacancy in such an atom's place is really on the other sublattice, and its binding includes that antisite's removal, while the other element in its place restores the crystal's order."}, "in_the_perfect_crystal": [{"form": "interstitial", "r²SCAN+rVV10": {"nearest_site_of_the_clean_cell_A": 1.02, "guest_to_neighbours_A": {"Si": [1.72], "Ti": [1.96, 2.12]}, "guest_Voronoi_volume_A3": 10.9, "largest_move_of_the_host_A": 0.83, "guest_Bader_charge_e": -0.95}}, {"form": "interstitial", "r²SCAN+rVV10": {"nearest_site_of_the_clean_cell_A": 1.18, "guest_to_neighbours_A": {"Si": [1.79, 2.04], "Ti": [2.27, 2.3]}, "guest_Voronoi_volume_A3": 11.2, "largest_move_of_the_host_A": 0.74, "guest_Bader_charge_e": -0.99, "above_the_lowest_eV": 0.02}}], "at_the_interface": [{"form": "interstitial, 0.7 Å from the plane", "such_places_per_nm2": 1.7, "r²SCAN+rVV10": {"nearest_site_of_the_clean_cell_A": 1.32, "guest_to_neighbours_A": {"Si": [1.69], "Ti": [2.21]}, "guest_Voronoi_volume_A3": 15.8, "largest_move_of_the_host_A": 0.45, "guest_Bader_charge_e": -0.92, "segregation_energy_eV": -3.63}}, {"form": "interstitial, 0.5 Å from the plane", "such_places_per_nm2": 1.7, "r²SCAN+rVV10": {"nearest_site_of_the_clean_cell_A": 1.68, "guest_to_neighbours_A": {"Si": [1.72], "Ti": [2.21]}, "guest_Voronoi_volume_A3": 15.2, "largest_move_of_the_host_A": 0.41, "guest_Bader_charge_e": -0.92, "segregation_energy_eV": -3.4}}, {"form": "interstitial, 0.7 Å from the plane", "such_places_per_nm2": 1.7, "r²SCAN+rVV10": {"nearest_site_of_the_clean_cell_A": 1.55, "guest_to_neighbours_A": {"Si": [1.76], "Ti": [2.05]}, "guest_Voronoi_volume_A3": 14.7, "largest_move_of_the_host_A": 1.23, "guest_Bader_charge_e": -0.9, "segregation_energy_eV": -3.0}}, {"form": "interstitial, 0.7 Å from the plane", "such_places_per_nm2": 1.7, "r²SCAN+rVV10": {"nearest_site_of_the_clean_cell_A": 1.26, "guest_to_neighbours_A": {"Si": [1.76], "Ti": [2.16, 2.22]}, "guest_Voronoi_volume_A3": 13.0, "largest_move_of_the_host_A": 0.52, "guest_Bader_charge_e": -0.93, "segregation_energy_eV": -2.91}}, {"form": "interstitial, 0.6 Å from the plane", "such_places_per_nm2": 1.7, "r²SCAN+rVV10": {"nearest_site_of_the_clean_cell_A": 1.72, "guest_to_neighbours_A": {"Si": [1.65]}, "guest_Voronoi_volume_A3": 16.4, "largest_move_of_the_host_A": 0.21, "guest_Bader_charge_e": -0.93, "segregation_energy_eV": -2.81}}, {"form": "interstitial, 0.5 Å from the plane", "such_places_per_nm2": 1.7, "r²SCAN+rVV10": {"nearest_site_of_the_clean_cell_A": 1.67, "guest_to_neighbours_A": {"Ti": [1.84], "C": [2.45, 2.54, 2.69, 2.87, 2.93, 3.06]}, "guest_Voronoi_volume_A3": 15.9, "largest_move_of_the_host_A": 1.19, "guest_Bader_charge_e": -0.75, "segregation_energy_eV": -2.71}}], "lowest_form": {"segregation_energy_eV": {"r²SCAN+rVV10": -3.63, "rev-vdW-DF2": -3.37, "RPBE+D4": -4.02}, "agreement": "The methods agree on the sign. In r²SCAN+rVV10, rev-vdW-DF2 and RPBE+D4 the interface binds the guest. They span 0.65 eV, or 16% of the largest."}, "cohesion": {"method": "The cell is parted between its two materials by 13 Å of vacuum, with a dipole correction, and relaxed. The change in the work of separation is the guest's energy on the faces less that in its lowest form at the interface (Rice and Wang's measure), so a positive one strengthens it and a negative one embrittles it. This is ideal brittle parting, with no plasticity, and it matters only as far as the guest gathers there. r²SCAN+rVV10 relaxed 6 of the potential's forms on the faces. The two materials stay joined at the cell's second interface.", "lab_check": "This sort missed its lab check, of the sign of a guest's effect on adhesion. With the guest in the lowest form that counted on either face, r²SCAN (in some cases r²SCAN+rVV10) had the right sign in 12 of 13 cases where it lowers a measured adhesion, and in 6 of 11 where it raises one (3 of 11 before we found values on oxides' faces unsound, and stopped counting them). With the guest kept on the wire's face those were 9 of 13 and 9 of 11. Most of the measurements are loose, and a bare face can be far more reactive than a real one.", "doubts": ["Some of these results are doubtful; see the notes after them."], "with_the_guest_on_the_face_of_the_wire": {"form": "added, 2.0 Å beyond the outermost plane of the face of TiSi2", "r²SCAN+rVV10": {"guest_to_neighbours_A": {"Ti": [1.8]}, "largest_move_of_the_host_A": 0.2, "guest_Bader_charge_e": -0.68, "change_in_work_function_eV": 0.81, "segregation_energy_eV": -4.59}, "change_in_work_of_separation_eV_per_guest": {"r²SCAN+rVV10": -0.96, "rev-vdW-DF2": -1.03, "RPBE+D4": -1.05}, "at_this_coverage": {"r²SCAN+rVV10": {"J_m2": -0.26, "percent_of_the_clean_work": -46.7}}, "agreement": "The methods agree on the sign. In r²SCAN+rVV10, rev-vdW-DF2 and RPBE+D4 it lowers the work of separation of the interface. They span 0.09 eV, or 9% of the largest."}, "with_the_guest_on_the_face_of_the_other_material": {"form": "added, 2.1 Å beyond the outermost plane of the face of C", "r²SCAN+rVV10": {"guest_to_neighbours_A": {"C": [1.5]}, "largest_move_of_the_host_A": 0.62, "guest_Bader_charge_e": -0.61, "change_in_work_function_eV": 1.99, "segregation_energy_eV": -0.65}, "change_in_work_of_separation_eV_per_guest": {"r²SCAN+rVV10": 2.98, "rev-vdW-DF2": 2.7, "RPBE+D4": 2.54}, "at_this_coverage": {"r²SCAN+rVV10": {"J_m2": 0.81, "percent_of_the_clean_work": 145.0}}, "agreement": "The methods agree on the sign. In r²SCAN+rVV10, rev-vdW-DF2 and RPBE+D4 it raises the work of this parting, which isn't the easiest. They span 0.44 eV, or 15% of the largest."}, "notes_on_the_results": {"doubts": ["Relaxed again without the guest, the host of the form on the TiSi2 ends in another form, 0.44 eV below the clean parted cell in r²SCAN+rVV10. The guest's energies there count from that host. If it takes that form only once the guest has gone, they're too high by as much.", "The host's moves on the faces count from a stored cell, which moves by up to 1.4 Å with no guest.", "So its faces are metastable, and the value of a guest that disturbs them is unsure by up to about 0.4 eV."]}}, "structure": {"about": "The lowest form at the interface, relaxed in r²SCAN+rVV10, in Å, from the guest outwards. The interface is normal to z.", "cell": [[7.103, 4.125, 0.0], [-7.145, 4.125, 0.0], [0.772, -0.391, 22.646]], "atoms": "F 0.00 0.00 0.00; Si 1.29 0.07 -1.10; Ti -1.26 1.50 -1.03; C -0.56 -0.41 2.49; C -0.56 0.97 2.46; C 0.64 -1.10 2.49; Si -2.48 -0.67 -1.40; C 0.63 1.66 2.37; C 1.83 -0.40 2.38; C -1.73 -1.10 2.27; C 1.82 0.96 2.26; Si 1.16 2.79 -0.98; Si 1.09 -2.77 -1.35; C -1.74 1.66 2.30; Si -1.26 0.15 -3.19; C 0.64 -2.46 2.38; Si 1.12 -1.24 -3.17; Ti 1.02 1.41 -3.15; C -2.92 -0.41 2.12; C -1.72 -2.47 2.18; C -2.93 0.97 2.18; Ti 3.41 1.34 -0.95; C 0.61 3.02 2.27; Si 3.53 -1.35 -0.90; C 3.01 -1.09 2.26; C -0.54 -3.15 2.30; C 2.99 1.64 2.01; C -1.76 3.03 2.26; Ti -4.15 0.42 0.10; Ti -1.31 -2.69 -3.01; C 1.83 -3.16 2.24; C -0.57 3.72 2.29; Si -1.36 2.83 -3.16; Si 3.42 -0.05 -3.09; C -4.11 -1.10 2.00; C 4.20 -0.41 2.18; C 4.19 0.96 2.05; C -4.13 1.66 2.21; Ti -3.73 1.36 -3.09; Si -3.78 -1.44 -3.19; Ti -0.14 -0.66 -5.26; C -0.54 -0.36 5.56; C 0.64 0.33 5.59; Si -0.20 2.08 -5.29; C -5.31 -0.41 2.13; Si 5.68 -0.13 -1.04; C -1.73 0.32 5.50; Si 2.28 0.72 -5.27; C -0.54 -1.74 5.56; C 0.63 1.70 5.57; Si -2.52 0.73 -5.25; C 1.83 -0.36 5.58; C -1.74 1.70 5.51; C -0.56 2.39 5.56; Si 2.22 -2.07 -5.26; C 1.84 -1.74 5.56; C 0.65 -2.43 5.58; Si -2.52 -2.06 -5.22; C -2.92 -0.36 5.47; Si -0.12 -3.36 -5.24; C -1.72 -2.43 5.51; C 1.82 2.39 5.54; C 3.02 0.32 5.53; C -2.91 -1.74 5.48; C 3.01 1.70 5.51; C 3.03 -2.43 5.50; C 0.66 -3.80 5.56; C -4.11 0.33 5.48; Si -6.16 -0.13 -3.20; C 4.21 -0.36 5.51; Ti 4.59 -0.66 -5.27; C 4.21 -1.74 5.50; Ti -4.89 -0.66 -5.28; Si -0.12 0.74 -7.39; C -5.29 -0.36 5.53; Si -0.17 -2.04 -7.38; C 5.39 0.33 5.53; Ti 2.23 -0.66 -7.39; Ti -2.52 -0.66 -7.37; Si 2.18 2.07 -7.38; Si -2.56 2.08 -7.38; Ti -0.16 3.48 -7.39; C 6.58 -0.36 5.56; Si 4.63 0.74 -7.38; Si -4.87 0.74 -7.39; Ti 0.63 -1.04 8.87; Si -1.65 0.30 8.91; Si 0.49 1.75 8.92; Si -1.86 -2.37 8.92; Si 3.12 0.29 8.92; Si 1.00 0.03 -9.51; Si 2.90 -2.38 8.92; Si -1.29 -1.33 -9.50; Ti -1.34 1.41 -9.50; Si 0.77 -3.83 8.92; Ti -4.12 -1.04 8.88; Ti 1.05 -2.71 -9.50; Si 1.06 2.79 -9.50; Ti 3.41 1.41 -9.50; Si 3.46 -1.34 -9.50; Si -3.74 0.03 -9.50; Ti 5.38 -1.04 8.88; Si -0.58 -0.37 11.02; Si 5.75 0.03 -9.50; Ti 1.80 1.02 10.98; Si 1.84 -1.71 11.02; Si -0.56 2.42 11.03; Ti -2.94 1.02 10.99; Ti -0.55 -3.10 10.98; Si -2.92 -1.71 11.03; Si 4.17 -0.38 11.03; Si -5.33 -0.38 11.03"}, "run_times": ["r²SCAN+rVV10 stresses of the perfect crystal, for its lattice, in the DFT code (6 atoms): 131 s on 16 vCPUs (AMD EPYC).", "relaxations with the learned potential PET-MAD, which propose the guest's sites, 4 runs (96 to 111 atoms): 231 to 429 s each on 16 vCPUs (AMD EPYC, Intel Xeon).", "r²SCAN+rVV10 relaxation, 35 runs (96 to 112 atoms): 130 to 2,195 s each on 8 vCPUs (AMD EPYC, Intel Xeon).", "r²SCAN+rVV10 single point, with a search for lower electronic states, in the DFT code, 10 runs (96 to 112 atoms): 476 to 1,442 s each on 8 vCPUs (AMD EPYC, Intel Xeon).", "rev-vdW-DF2 stresses of the perfect crystal, for its lattice, in the DFT code (6 atoms): 64 s on 16 vCPUs (AMD EPYC).", "rev-vdW-DF2 single point, with a search for lower electronic states, in the DFT code, 9 runs (96 to 112 atoms): 254 to 642 s each on 8 vCPUs (AMD EPYC, Intel Xeon).", "RPBE+D4 stresses of the perfect crystal, for its lattice, in the DFT code (6 atoms): 67 s on 16 vCPUs (AMD EPYC).", "RPBE+D4 single point, with a search for lower electronic states, in the DFT code, 9 runs (96 to 112 atoms): 239 to 2,192 s each on 8 vCPUs (AMD EPYC, Intel Xeon).", "r²SCAN+rVV10 single point, with a search for lower electronic states, in the DFT code (111 atoms): 647 s on 16 vCPUs (AMD EPYC).", "r²SCAN+rVV10 single point, with a search for lower electronic states, in the DFT code, 5 runs (111 to 112 atoms): 46 to 71 s each on one H100."]}